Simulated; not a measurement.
{"formula": "RaZnAm2O5", "space_group": "I4/mcm", "property": "effective masses", "method": {"name": "r²SCAN without spin–orbit coupling or phonons, as the bare bands' conductivity masses, averaged over each edge's carriers at 300 K", "program": "The DFT code and BoltzTraP2 26.3.1", "known_error": "We have no test on magnets or on bands as narrow as its electrons', whose masses depend strongly on the functional, and whose real carriers often hop as small polarons."}, "notes": ["A carrier's mass is the harmonic mean over directions.", "The distance to the next band is the least at one k-point, among the states within 0.1 eV of the edge.", "The masses are averaged over magnetic domains.", "A density-of-states mass is that of one band with both spins which would hold as many carriers.", "The moments are held in their order, which a real crystal may have lost at 300 K. Another order, even of nearly the same energy, can halve or double a heavy mass.", "In reality an actinide's 5f bands are much changed by spin–orbit coupling and by correlation, which are left out, so the figures for any edge that is made of them are only a rough guide.", "The remaining notes are on the crystal's structure and ground state.", "Nearly all the compounds of Am and Ra from which the hull is built are copies of like elements' compounds, so a missing competing phase is likelier than usual.", "A partly filled 5f shell has several states in r²SCAN, and a calculation can end in one that is up to 0.1 eV per atom above the lowest, with another gap and another ranking of the magnetic orders. In our tests against measurement, r²SCAN bound trivalent americium too weakly, by about 0.8 eV for each Am atom, and tetravalent by 0.4. So it can make americium divalent where it really isn't.", "The ground state's moments on americium are the spins alone, without the orbital moments that spin–orbit coupling brings. In trivalent americium, the usual kind, the orbital moment cancels the spin, so americium may really have no moment.", "r²SCAN puts the filled 5f levels of americium too high and the empty ones too low, so the real gap may be much wider than r²SCAN's, as it was by 1.5 to 2 eV in our tests of three dioxides.", "With spin–orbit coupling a gap in r²SCAN is usually too narrow, so it needn't be nearer the real one than the gap without.", "r²SCAN can choose the wrong magnetic order, or give one to a crystal that really has none."], "caution": "Some of these results are doubtful; see the notes after them.", "values": {"electron_mass_mₑ": 3.7, "electron_masses_by_direction_mₑ": {"in the ab plane": 3.0, "along c": 7.3}, "electron_density_of_states_mass_mₑ": 1.9, "effective_density_of_conduction_states_at_300_K_per_cm3": 6.8e+19, "conduction_bottom_at": "Γ", "distance_to_the_next_conduction_band_of_its_spin_eV": 0.02, "distance_to_the_conduction_bottom_of_the_other_spin_eV": 2.26, "hole_mass_mₑ": 2.3, "hole_masses_by_direction_mₑ": {"in the ab plane": 1.6, "along c": 18}, "hole_density_of_states_mass_mₑ": 2.2, "effective_density_of_valence_states_at_300_K_per_cm3": 8.1e+19, "valence_top_at": "Γ", "distance_to_the_next_valence_band_of_its_spin_eV": 0.01, "distance_to_the_valence_top_of_the_other_spin_eV": 1.9}, "structure": {"cell": {"a": 6.754, "c": 11.73}, "sites": [["Ra", "4a", 0, 0, 0.25], ["Zn", "4b", 0, 0.5, 0.25], ["Am", "8h", 0.1765, 0.6765, 0], ["O", "4c", 0, 0, 0], ["O", "16l", 0.1443, 0.6443, 0.3693]], "relaxed_in": "r²SCAN", "starting_structure": "a guess, made by putting other elements into another crystal's structure, with its cell estimated from like compounds, by learned potentials and a fit to DFT's volumes"}, "ground_state": {"method": "r²SCAN", "program": "dft", "energy_above_hull_meV_per_atom": 45, "magnetic_order": "ferromagnetic", "kind_of_order_is_decided_in_this_method": false}, "notes_on_the_results": {"notes": ["Spin–orbit coupling, which is left out, takes much of r²SCAN's gap, so the real masses may be far from these, and even several times lighter.", "The gap of these bands, 0.13 eV, is well under HSE06's, 2.62, so their edges may be other states than the real ones, or have other shapes.", "The remaining notes are on the crystal's structure and ground state.", "Another structure of this formula, one built by analogy with a form of BaSm₂ZnO₅, in space group Pnma, lies 27 meV per atom below the crystal.", "The magnetic order is undecided, since an order that lay near or below parallel spins in rougher runs has no final run on this structure.", "The gap depends on the magnetic order: on the k-points of the final runs in r²SCAN, an order with opposed spins at +8.2 meV per Am has a gap about 0.3 eV wider than the given order's.", "A distortion to a lower symmetry shifts atoms by up to 0.06 Å, which is averaged out in the structure that is given."]}, "run_times": {"this_property": ["r²SCAN single point with band energies, 5 runs (18 atoms, 144 k-points, spin-polarised): from 1.7 min (bands at 40 k-points) to 2.1 min (bands at 320 k-points) on 16 vCPUs (Intel Xeon), summing to 9.6 min.", "BoltzTraP2, band interpolation and Boltzmann transport (18 atoms, 13 bands, 471 irreducible k-points): 6 s on 4 vCPUs (AMD EPYC).", "Together these used 2.6 vCPU-hours."]}}